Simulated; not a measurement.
{"formula": "Hf4GaGe", "space_group": "I422", "property": "phonon-limited electrical resistivity", "method": {"name": "Harmonic phonons and their coupling to the electrons by linear response in r²SCAN, without spin–orbit coupling, and then the Boltzmann equation, whose result our own script scales to the converged plasma energy", "program": "dft", "known_error": "In our tests it gave 0.35 to 1.6 times the measured resistivities of 37 compounds, and typically 0.85 times."}, "notes": ["The mesh of phonons stands for a supercell 16 Å wide. The electrons' smearing of 0.4 eV, with which the phonons were calculated, can hide a weak charge-density wave. For the sums over the Fermi surface, the phonons and their coupling were interpolated onto a much denser mesh.", "The resistivity that is given without an axis is the inverse of the conductivity's mean over directions, the mean free path is a mean too, and the plasma energy a root mean square.", "In our tests on 20 superconductors, λ in r²SCAN was typically 1.5 times the value inferred from experiment."], "caution": "Some of these results are doubtful; see the notes after them.", "structure": {"cell": {"a": 6.647, "c": 5.266}, "sites": [["Hf", "8j", 0.1544, 0.6544, 0.25], ["Ga", "2a", 0, 0, 0], ["Ge", "2b", 0, 0, 0.5]], "relaxed_in": "r²SCAN", "starting_structure": "a calculated one from the Open Quantum Materials Database"}, "values": {"resistivity_300K_microohm_cm": 31, "resistivity_by_axis_300K_microohm_cm": {"a": 44, "c": 20}, "resistivity_rise_300K_percent_per_K": 0.35, "resistivity_77K_microohm_cm": 5.5, "resistivity_of_8nm_wire_along_best_of_three_axes_300K_microohm_cm": 28, "current_weighted_mean_free_path_300K_nm": 5.5, "drude_lifetime_300K_fs": 12, "electronic_thermal_conductivity_by_wiedemann_franz_300K_W_per_m_K": 23, "plasma_energy_eV": 3.6, "plasma_energy_by_axis_eV": {"a": 3.1, "c": 4.4}, "root_mean_square_fermi_speed_1e6_m_per_s": 0.4, "states_of_both_spins_at_fermi_level_per_eV_per_atom": 0.61, "electron_phonon_coupling_lambda": 0.34, "transport_electron_phonon_coupling": 0.36, "phonon_energy_below_which_half_of_the_transport_coupling_lies_meV": 13, "phonon_energy_below_which_half_of_the_resistivity_at_77K_lies_meV": 13}, "ground_state": {"method": "r²SCAN", "program": "dft", "energy_above_hull_meV_per_atom": 0, "magnetic_order": "none"}, "notes_on_the_results": {"notes": ["In μΩ cm, the resistivity is 1207 times the transport coupling, λ_tr, over the square of the plasma energy in eV, times 0.97 for how fully 300 K excites the phonons, and times 0.95 for the rest: the current favours the states that scatter least, and the bands change within kT of the Fermi level. The rise with temperature and the value at 77 K are by Ziman's formula, which at 77 K lay 10 to 80% above the full Boltzmann equation in our tests.", "The wire is a square one along c, the best of three directions at right angles, whose walls scatter every electron diffusely. Wires in other directions may differ: in our two tests on cubic metals, they gave up to 7% more in NiAl, and about twice as much in ReO₃.", "The mean free path isn't scaled to the converged plasma energy, and its convergence with the mesh for the Fermi surface wasn't checked. With an eighth of the points on the mesh for the Fermi surface, the resistivity comes out 1% higher, and the wire's differs by 1%. The full mesh's density of states is within 3% of the converged one. The phonons' own mesh wasn't refined. The phonons were calculated directly at none of the wavevectors that would double the primitive cell, so an instability there could be missed."]}, "run_times": {"this_property": ["r²SCAN single point, 2 runs (6 atoms): 8 s (96 k-points) and 20 s (768 k-points) on 4 vCPUs (Intel Xeon).", "r²SCAN relaxation (6 atoms, 7×7×7 k-mesh, 3 steps): 10 s on 4 vCPUs (AMD EPYC 9R45).", "r²SCAN DFPT electron–phonon coupling with its ground state, Boltzmann resistivity and Eliashberg equations (6 atoms, 6×6×6 k-mesh, 3×3×3 q-mesh, 16×16×16 fine k- and q-mesh): 8.7 min on 60 vCPUs (Intel Xeon).", "Together these used 8.7 vCPU-hours."]}}